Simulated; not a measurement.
{"formula": "YAg5Te4", "space_group": "Immm", "property": "band gap", "method": {"name": "HSE06, without phonons or spin–orbit coupling, but for the values that name the coupling", "program": "dft", "known_error": "In our tests on 80 compounds of Cu or Ag, HSE06 missed the measured gap by 0.35 eV on average, and was usually too narrow."}, "notes": ["The change that spin–orbit coupling makes to the gap is from HSE06 made self-consistent with it."], "values": {"band_gap_eV": 0.73, "gap_type": "direct", "valence_top_at": "Γ", "conduction_bottom_at": "Γ", "least_direct_gap_eV": 0.73, "band_gap_with_spin_orbit_eV": 0.62, "least_direct_gap_with_spin_orbit_eV": 0.62}, "structure": {"cell": {"a": 4.428, "b": 8.355, "c": 14.779}, "sites": [["Ag", "2a", 0, 0, 0], ["Ag", "8l", 0, 0.2164, 0.3124], ["Y", "2d", 0.5, 0, 0.5], ["Te", "4h", 0, 0.2666, 0.5], ["Te", "4j", 0.5, 0, 0.2886]], "relaxed_in": "r²SCAN+rVV10", "starting_structure": "a calculated one from the Alexandria database"}, "ground_state": {"method": "r²SCAN+rVV10", "program": "dft", "energy_above_hull_meV_per_atom": 90, "band_gap_eV": 0.32, "band_gap_with_spin_orbit_eV": 0.25, "magnetic_order": "none"}, "notes_on_the_results": {"notes": ["The coupling changes the ground state's gap by at most a third, and on average narrows its direct gaps by under a third of the least one, so the bands are taken not to be inverted by it."]}, "run_times": {"this_property": ["HSE06 single point with band energies, 3 runs (10 atoms): from 15 s (16 k-points, bands at 2 k-points) to 32 s (72 k-points, bands at 1 k-point) on 16 vCPUs (AMD EPYC), summing to 70 s.", "HSE06 single point, 3 runs (10 atoms): from 12 s (16 k-points) to 25 s (72 k-points) on 16 vCPUs (AMD EPYC), summing to 53 s.", "HSE06+SOC single point (10 atoms, 36 k-points): 1.9 min on 16 vCPUs (AMD EPYC).", "HSE06+SOC single point with band energies (10 atoms, 36 k-points, bands at 5 k-points): 2.2 min on 32 vCPUs (AMD EPYC).", "Together these used 2.2 vCPU-hours."]}}